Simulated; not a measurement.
{"formula": "Zr5Sn3Sb", "space_group": "P6_3/mcm", "property": "optical response and colour of a metal", "method": {"name": "r²SCAN", "program": "dft", "known_error": "In our tests on 21 metals, its reflectance near 633 nm missed the measured one by 4 percentage points in the median, but by 19 to 28 in copper, TiN and AuAl₂, and in an earlier test by 38 in VN."}, "notes": ["The spectrum is that of independent particles, without local fields or spin–orbit coupling. The free electrons' damping isn't calculated, but taken as 0.1 eV. The transitions between bands are smeared by 0.1 eV, and their lifetimes, which would smooth peaks and dips, are left out.", "A reflectance is a flat surface's at normal incidence, and the colour is that of its mirror reflection in daylight. They and ε are means over polarisations. The film is free-standing and has that mean ε, and the sunlight is AM1.5G. The sphere is far smaller than the wavelength, and a value for a range is a mean over photon energy. The dip is the lowest clear local minimum from 390 to 750 nm, and its place is only rough.", "The lowest plasmon is taken as the first energy at which ε₁ rises through zero with an ε₂ under 2, or under 5 if that zero is sharp. The strongest peak of energy loss can lie far higher. Over 8 eV ε₁ often grazes zero, so the plasmon can be many eV wide, and another zero could have counted. Its energy hasn't been tested against measurement."], "structure": {"cell": {"a": 8.81, "c": 5.999}, "sites": [["Zr", "4d", "1/3", "2/3", 0], ["Zr", "6g", 0.2789, 0, 0.25], ["Sn", "6g", 0.6104, 0, 0.25], ["Sb", "2b", 0, 0, 0]], "relaxed_in": "r²SCAN", "starting_structure": "a guess, made by putting other elements into another crystal's structure, and relaxing or resizing it with learned potentials"}, "values": {"unscreened_plasma_energy_of_free_electrons_eV": 2.74, "least_unscreened_plasma_energy_over_polarisations_eV": 2.06, "polarisation_of_plasmon_and_onset": "along c", "lowest_plasmon_eV": 16.3, "interband_onset_eV": null, "reflectance_percent": {"450 nm": 45, "550 nm": 43, "633 nm": 52, "650 nm": 53}, "permittivity_at_633_nm": {"ε1": 0.78, "ε2": 19}, "dip_in_reflectance": {"wavelength_nm": 530, "reflectance_percent": 43}, "interband_ε2": {"0.5 eV": 43, "0.75 eV": 40, "1 eV": 33, "1.25 eV": 26, "1.5 eV": 22, "2 eV": 17, "3 eV": 16, "5 eV": 11}, "colour_CIELAB": {"L*": 73, "a*": 6, "b*": -1, "C*": 6}, "sunlight_absorbed_by_an_opaque_piece_percent": 48, "daylight_through_a_10_nm_film_percent": 30, "width_of_hyperbolic_range_eV": 0.0, "absorption_of_a_small_sphere_in_water_um2_per_um3": {"400 to 700 nm": 13, "700 to 1350 nm": 5.1}, "mean_interband_ε2_from_800_to_2500_nm": 32}, "ground_state": {"method": "r²SCAN", "program": "dft", "energy_above_hull_meV_per_atom": 11, "magnetic_order": "none"}, "notes_on_the_results": {"notes": ["The free electrons' plasma energy is 2.74 eV (2.1 across c and 3.7 along c). The plasmon is given for light polarised along c, where the crystal conducts best. That polarisation's ε₁ first rises through zero at 1.13 eV, but with an ε₂ of 32 that is too damped to count as a plasmon. The lowest zero that is sharp, or has little loss, is the plasmon at 16.30 eV.", "For light polarised along c, the ε₂ of the transitions between bands is already over 1 at 0.3 eV, the lowest energy that is looked at, so no onset is given. A clear window, in which it stays under 1 just above the plasmon, is looked for only where the plasmon lies under 5 eV.", "At 633 nm, by axis, ε is 1.3 + 19i across c and −0.18 + 17i along c.", "The absorption of a small sphere of it in water has no strong, clear peak between 0.5 and 5 eV, but rises to 47 μm² per μm³ by 5 eV. The sphere's plasmon needs ε₁ near −3.5 and a small ε₂.", "From 0.35 eV to 1.13 eV, ε₁ is negative for one polarisation and positive for another, and that is the widest of several such stretches. But to count as hyperbolic it has to be larger in size than ε₂ in both, and no such range is 0.05 eV wide. Within that stretch it comes nearest at 0.49 eV, where ε is 14 + 49i across c and −15 + 49i along c.", "The remaining notes are on the crystal's structure and ground state.", "The crystal lies 11 meV per atom above another structure of this formula, one from our own calculations in space group Cmcm."]}, "run_times": {"this_property": ["r²SCAN single point with independent-particle optics (18 atoms, 200 k-points, 282 bands, k·p interpolation between the k-points): 4.1 min on 4 vCPUs (AMD EPYC)."]}}